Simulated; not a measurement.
{"formula": "RaPu(PO4)2", "space_group": "C2/c", "property": "band gap", "method": {"name": "HSE06, without phonons or spin–orbit coupling", "program": "dft", "known_error": "We have no test on such magnets, and in our tests on four magnetic dioxides of actinides HSE06 missed the measured gap by 0.3 eV on average."}, "notes": ["The least direct gap is taken within one spin.", "HSE06's band edges were sought on its k-mesh, at points where the ground state's bands lie at or near their edges, and where its own levels pointed to a narrower gap. So a place that symmetry doesn't fix is usually taken from those bands, and is only rough.", "Spin–orbit coupling, which is left out, splits a partly filled f shell, and may change this gap markedly.", "Coordinates of k are in the reciprocal axes of the conventional cell.", "The remaining notes are on the crystal's structure and ground state.", "Nearly all the compounds of Ra from which the hull is built are copies of like elements' compounds, so a missing competing phase is likelier than usual.", "A partly filled 5f shell has several states in r²SCAN, and a calculation can end in one that is up to 0.1 eV per atom above the lowest, with another gap and another ranking of the magnetic orders.", "r²SCAN puts the filled 5f levels of plutonium too high and the empty ones too low, so the real gap may be much wider than r²SCAN's, as it was by 1.5 to 2 eV in our tests of three dioxides.", "r²SCAN can choose the wrong magnetic order, or give one to a crystal that really has none."], "caution": "The crystal's structure or ground state is in some doubt; see the notes after the results.", "values": {"band_gap_eV": 3.26, "gap_type": "indirect", "valence_top_at": "zone-boundary point k = (0.5, 0.5, −0.5)", "conduction_bottom_at": "near k = (1, 0.2, 0)", "least_direct_gap_eV": 3.29, "least_direct_gap_at": "near k = (0, 0.29, 0)", "band_gap_with_spin_orbit_eV": null}, "structure": {"cell": {"a": 13.083, "b": 5.364, "c": 9.398, "beta": 102.59}, "sites": [["Ra", "4c", 0.25, 0.25, 0], ["Pu", "4e", 0, 0.1786, 0.25], ["P", "8f", 0.0879, 0.2614, 0.6125], ["O", "8f", 0.0273, 0.1833, 0.9075], ["O", "8f", 0.1083, 0.4825, 0.1861], ["O", "8f", 0.1212, 0.276, 0.4648], ["O", "8f", 0.1488, 0.0502, 0.7074]], "relaxed_in": "r²SCAN", "starting_structure": "a guess, made by putting other elements into another crystal's structure, with its cell estimated from like compounds, by learned potentials and a fit to DFT's volumes"}, "ground_state": {"method": "r²SCAN", "program": "dft", "energy_above_hull_meV_per_atom": 0, "band_gap_eV": 1.64, "band_gap_with_spin_orbit_eV": 1.49, "magnetic_order": "ferromagnetic", "kind_of_order_is_decided_in_this_method": false}, "notes_on_the_results": {"notes": ["Both edges belong to the majority spin.", "HSE06 with spin–orbit coupling isn't set up here for magnets. The change that the coupling makes in r²SCAN would leave a gap of 3.11 eV, but what it does to this partly filled shell there needn't hold in HSE06.", "The remaining notes are on the crystal's structure and ground state.", "The ground state's moments on plutonium are the spins alone, without the orbital moments that spin–orbit coupling brings. The real moments on plutonium, and their order, may be quite different, or they may vanish.", "The magnetic order is undecided, since the lowest states are too close to rank with confidence."]}, "run_times": {"this_property": ["HSE06 single point with band energies, 2 runs (24 atoms, 24 k-points, bands at 7 k-points, spin-polarised): 11 to 13 min each on 32 vCPUs (Intel Xeon).", "PBEsol+U single point, 2 runs (24 atoms, 9 k-points, spin-polarised): 14 to 27 s each on 4 vCPUs (Intel Xeon).", "PBEsol+U search for the lowest filling of the orbitals (24 atoms, 9 k-points, spin-polarised, light settings): 91 s on 4 vCPUs (Intel Xeon).", "Together these used 13 vCPU-hours."]}}